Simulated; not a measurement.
{"formula": "La3CuGa3Ge2", "space_group": "P-62m", "property": "Bader charges", "method": {"name": "r²SCAN, with Bader's analysis of the density", "program": "our DFT code", "known_error": "In our tests on over 100 crystals, our DFT code's and VASP's mean charges of an element differed by 0.01 e in the median, and by about 0.3 e at most, in perchlorates, where our DFT code's match a calculation with all the electrons."}, "notes": ["A Bader charge is not an oxidation state: in a salt it's usually smaller, and in an alloy it also counts how the atoms share the space.", "Our own script averages the atoms' charges, and gives any maximum of the density on a bond between two like atoms of a non-metal or metalloid to those atoms.", "Electrons between the atoms, as in an electride, count as an atom's unless the density has a maximum there."], "values": {"mean_charges_e": {"La": 1.38, "Cu": -0.55, "Ga": -0.34, "Ge": -1.29}, "mean_basin_volumes_Å3": {"La": 22.9, "Cu": 17.1, "Ga": 21.3, "Ge": 26.8}}, "structure": {"cell": {"a": 7.361, "c": 4.33}, "sites": [["La", "3f", 0.399, 0, 0], ["Cu", "1a", 0, 0, 0], ["Ga", "3g", 0.7775, 0, 0.5], ["Ge", "2d", "1/3", "2/3", 0.5]], "relaxed_in": "r²SCAN", "starting_structure": "a calculated one from the Alexandria database"}, "ground_state": {"method": "r²SCAN", "program": "our DFT code", "energy_above_hull_meV_per_atom": 136, "magnetic_order": "none"}, "run_times": {"this_property": ["Our DFT code, r²SCAN single point with Bader charges (9 atoms, 588 k-points): 53 s on 4 vCPUs (Intel Xeon)."]}}